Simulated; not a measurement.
{"formula": "K2FeO4", "space_group": "Pnma", "property": "magnetic ordering temperature, exchange couplings and magnons", "method": {"name": "r²SCAN+U (U = 2.5 eV on Fe) fit to collinear orders' energies, with a classical Monte Carlo", "program": "The DFT code and UppASD 6.0.2", "known_error": "On oxides and fluorides with a U it was mostly too low, and came within a quarter of the measured ordering temperature for 7 of 9 in our first test but only 1 of 11 in a second, where it gave 0.1 to 2 times the measured one, and it was far too high for a ferromagnetic iodide."}, "notes": ["These values belong to the calculated collinear order, which may well not be the real one, and another order would have others.", "The couplings are from the energies of collinear orders, with the relaxed crystal held. 20 runs were made, in cells of up to 56 atoms. The k-meshes have 12 to 24 points.", "The model leaves out anisotropy, which can hold a collinear order against a small gain.", "The Curie–Weiss temperature is much rougher than an ordering temperature, and can have the wrong sign where couplings compete.", "A coupling's neighbours are the number of such pairs that an atom of its first site has, on average.", "With the same couplings, quantum spins S would have mean-field and Curie–Weiss temperatures (S + 1)/S times as large as these classical ones.", "With a U the couplings and magnons may still be too strong. Classical spins order too low, which can hide that in the temperature.", "The remaining notes are on the crystal's structure and ground state.", "In our tests on oxides, the gap in r²SCAN with a U missed measured ones by 0.5 eV on average, and was about as often too wide as too narrow.", "r²SCAN+U can choose the wrong magnetic order, or give one to a crystal that really has none."], "caution": "Some of these results are doubtful; see the notes after them.", "structure": {"cell": {"a": 7.648, "b": 5.789, "c": 10.263}, "sites": [["K", "4c", 0.0168, 0.25, 0.1952], ["K", "4c", 0.3387, 0.25, 0.9107], ["Fe", "4c", 0.2691, 0.25, 0.5774], ["O", "4c", 0.2031, 0.25, 0.4248], ["O", "4c", 0.4824, 0.25, 0.5866], ["O", "8d", 0.1896, 0.019, 0.6486]], "relaxed_in": "r²SCAN+U (U = 2.5 eV on Fe)", "starting_structure": "a calculated one from the Materials Project"}, "values": {"neel_temperature_K": null, "mean_field_temperature_K": null, "curie_weiss_temperature_K": -2.7, "model_keeps_the_order": false, "magnon_bandwidth_meV": null, "mean_spins_with_what_they_induce_μB": {"Fe": 2.0}, "chief_couplings": [{"pair": "Fe–Fe", "distance_Å": 4.83, "neighbours": 2, "spins": "opposed", "J_meV": -0.22}, {"pair": "Fe–Fe", "distance_Å": 5.21, "neighbours": 2, "spins": "opposed", "J_meV": -0.26}, {"pair": "Fe–Fe", "distance_Å": 5.28, "neighbours": 2, "spins": "opposed", "J_meV": 0.05}, {"pair": "Fe–Fe", "distance_Å": 5.79, "neighbours": 2, "spins": "parallel", "J_meV": -0.2}, {"pair": "Fe–Fe", "distance_Å": 5.9, "neighbours": 4, "spins": "parallel", "J_meV": 0.09}, {"pair": "Fe–Fe", "distance_Å": 7.65, "neighbours": 2, "spins": "parallel", "J_meV": -0.01}, {"pair": "Fe–Fe", "distance_Å": 7.73, "neighbours": 2, "spins": "opposed", "J_meV": 0.07}, {"pair": "Fe–Fe", "distance_Å": 7.79, "neighbours": 4, "spins": "opposed", "J_meV": 0.03}]}, "ground_state": {"method": "r²SCAN+U", "program": "dft", "energy_above_hull_meV_per_atom": 73, "magnetic_order": "antiferromagnetic", "kind_of_order_is_decided_in_this_method": false}, "notes_on_the_results": {"notes": ["They are fitted to E = −Σ J e·e over pairs of unit vectors, so a positive J favours parallel spins. There are 8 couplings, out to 7.8 Å, which take in those of longer bonds. The fit misses the energies by 0.00 meV per spin, where those energies span 1.1 meV per spin. One of the orders lies 0.31 meV per spin below the calculated order.", "All of one atom's couplings add up to: Fe +0.55 meV. In such a sum each counts as positive where it favours this order. In the model, parallel spins lie 0.62 meV per spin above this order, with the structure held.", "Cooled in UppASD, the model ends in another collinear order, 0.31 meV per spin below this order. That gain is 53.5% of the cooled state's energy. In that state the Fe–Fe pairs at 4.83 Å that are opposed in this order have a mean cosine of 0.00, and the Fe–Fe pairs at 5.79 Å that are parallel in this order have a mean cosine of −1.00.", "In a classical Monte Carlo (UppASD) the cooled state orders at 2.8 K, against 4.5 K in mean field. Since that state isn't the collinear order that was calculated, neither of its temperatures is given as a value.", "The remaining notes are on the crystal's structure and ground state.", "The magnetic order is undecided, since the lowest states are too close to rank with confidence.", "The gap depends on the order: in r²SCAN+U and on the same k-points, another state, with a net moment of 1.0 μB per formula unit, has a gap that is 0.14 eV narrower."]}, "run_times": {"this_property": ["r²SCAN+U single point, 3 runs (28 atoms, 24 k-points, spin-polarised): 47 to 60 s each on 4 vCPUs (AMD EPYC), summing to 2.6 min.", "r²SCAN+U single point, 17 runs (spin-polarised): from 17 s (28 atoms, 24 k-points) to 40 s (56 atoms, 12 k-points) on 16 vCPUs (AMD EPYC), summing to 7.1 min.", "UppASD, classical Heisenberg Monte Carlo temperature scan with the model's ground state (4 spins and 40 couplings per cell, supercells of some thousands of spins): 20 s on 16 vCPUs (Intel Xeon).", "Together these used 2.2 vCPU-hours."]}}